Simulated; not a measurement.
{"formula": "Mg3BiSb", "space_group": "P2_1/m", "property": "Mössbauer parameters", "of": {"nucleus": "121Sb"}, "method": {"name": "r²SCAN+rVV10", "program": "dft", "known_error": "In our tests its isomer shifts missed 16 measured ones by 0.5 mm/s on average, and its quadrupole couplings missed 83 measured ones of various elements, three of them Sb's, by 10% in the median."}, "notes": ["The parameters are for atoms at rest. Velocities are for the γ ray of 37.13 keV. The coupling is eQVzz, for the ground level's tabulated quadrupole moment Q of −543 mb (Stone, IAEA, INDC(NDS)-0833, 2021).", "The isomer shift is against InSb, from the density at the nucleus by a straight line that is fitted to the measured shifts of 16 sites. In our tests that line put InSb itself at +0.47 mm/s, and not at zero. How well it ranks similar crystals hasn't been tested.", "Spin–orbit coupling is left out, which can move the gradients at and beside Bi and Sb. In our tests it moved some heavy elements' by next to nothing, and Bi's in Bi₂Se₃ by over half.", "The remaining notes are on the crystal's structure and ground state.", "The ground state's two gaps alone don't show whether spin–orbit coupling has inverted the bands.", "Without spin–orbit coupling, the gap in r²SCAN+rVV10 of a compound of Pb, Bi or Po can be far wider than the real one, as it is in PbTe and Bi₂Te₃.", "With spin–orbit coupling a gap in r²SCAN+rVV10 is usually too narrow, unless the bands are inverted, so it needn't be nearer the real one than the gap without."], "caution": "The crystal's structure or ground state is in some doubt; see the notes after the results.", "structure": {"cell": {"a": 6.697, "b": 4.703, "c": 9.399, "beta": 92.25}, "sites": [["Mg", "2e", 0.0009, 0.25, 0.1502], ["Mg", "2e", 0.4782, 0.25, 0.622], ["Mg", "2e", 0.5141, 0.25, 0.139], ["Bi", "2e", 0.77, 0.25, 0.3965], ["Sb", "2e", 0.7499, 0.25, 0.8874]], "relaxed_in": "r²SCAN+rVV10", "starting_structure": "a calculated one from the Alexandria database"}, "values": {"sites": {"Sb": {"isomer_shift_mm_per_s": 1.47, "quadrupole_coupling_mm_per_s": -1.78, "Vzz_1e21_V_per_m2": 4.06, "asymmetry": 0.76, "Vzz_axis": "along b"}}}, "ground_state": {"method": "r²SCAN+rVV10", "program": "dft", "energy_above_hull_meV_per_atom": 31, "magnetic_order": "none"}, "notes_on_the_results": {"notes": ["By Löwdin's projections, Sb's valence shell holds 1.80 s and 4.98 p electrons, of which the p orbital along the axis of Vzz holds 1.65 electrons, and the two across it 1.67 each on average. These counts move charge from anions to cations, so they compare only between sites with like neighbours, and to about 0.03 electron. In our tests an imbalance of under 0.2 electron followed the gradient poorly. In a few test crystals an s electron was worth about −19 mm/s of shift, and a p electron +1.", "The remaining notes are on the crystal's structure and ground state.", "Another structure of this formula, one from the Materials Project in space group P3m1, lies 26 meV per atom below the crystal."]}, "run_times": {"this_property": ["r²SCAN+rVV10 single point with electric field gradients (10 atoms, 140 k-points): 9 s on 16 vCPUs (Intel Xeon).", "r²SCAN+rVV10 single point (10 atoms, 140 k-points): 10 s on 16 vCPUs (AMD EPYC).", "Together these used 5.1 vCPU-minutes."]}}